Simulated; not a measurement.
{"formula": "Ga2Te3", "space_group": "Cc", "property": "Pockels effect", "method": {"name": "r²SCAN perturbation theory for χ⁽²⁾, the Raman tensors and the Born charges, and r²SCAN+rVV10 finite displacements for the vibrations at Γ, in a clamped cell at 0 K and at low optical frequency", "program": "The DFT code, with our own scripts for combining those by Veithen, Gonze and Ghosez's formula", "known_error": "In our tests on three crystals whose gaps in r²SCAN are under 1.5 eV, CdSe's r was 0.9 times the measured one, GaAs's 1.4 times, and CuCl's had the wrong sign."}, "notes": ["r is in Voigt's notation, with x along a, y along b and z normal to both. Symmetry gives the entries that aren't listed, and all change sign in the inverted crystal.", "Each largest value is over all polarisations of the light and directions of the field. The field's sense, which isn't given, is the one that makes r positive, and its parts' signs follow that.", "A field E changes the refractive index n by −n³rE/2.", "The electrons' and the ions' parts are given for the six largest entries only.", "The values leave out spin–orbit coupling.", "The remaining notes are on the crystal's structure and ground state.", "Without spin–orbit coupling, a narrow gap in r²SCAN+rVV10 of a compound of Sb, Te, Hg or Tl can be too wide as well as too narrow.", "With spin–orbit coupling a gap in r²SCAN+rVV10 is usually too narrow, so it needn't be nearer the real one than the gap without."], "values": {"largest_r_pm_per_V": 14.1, "largest_n3r_pm_per_V": 480, "largest_n3r_over_the_permittivity_along_the_field_pm_per_V": 32.0, "of_the_largest_r": {"light_polarised": "at θ = 1° from z and φ = 0° from x", "field": "at θ = 2° from z and φ = 180° from x", "electrons_part_pm_per_V": 10.7, "ions_part_pm_per_V": 3.46, "clamped_permittivity_along_the_field": 15.1, "vibrations_that_give_most": [{"frequency_cm-1": 41, "part_pm_per_V": 1.86, "kinetic_energy": "76% on Te and 24% on Ga"}, {"frequency_cm-1": 61, "part_pm_per_V": 1.22, "kinetic_energy": "75% on Te and 25% on Ga"}, {"frequency_cm-1": 113, "part_pm_per_V": 0.79, "kinetic_energy": "93% on Te"}]}, "of_the_largest_n3r_over_the_permittivity": {"light_polarised": "at θ = 2° from z and φ = 180° from x", "field": "at θ = 9° from z and φ = 0° from x", "refractive_index": 3.24, "r_pm_per_V": 13.9, "electrons_part_pm_per_V": 10.5, "ions_part_pm_per_V": 3.34, "clamped_permittivity_along_the_field": 14.7, "vibrations_that_give_most": [{"frequency_cm-1": 41, "part_pm_per_V": 1.78, "kinetic_energy": "76% on Te and 24% on Ga"}, {"frequency_cm-1": 61, "part_pm_per_V": 1.19, "kinetic_energy": "75% on Te and 25% on Ga"}]}, "r_pm_per_V": {"r33": -14.1, "r21": -5.73, "r62": -5.39, "r23": 4.57, "r42": 3.8, "r11": 3.78, "r13": 2.94, "r51": 2.83, "r31": 0.47, "r53": -0.07}, "electrons_parts_pm_per_V": {"r33": -10.7, "r21": -5.24, "r62": -5.1, "r23": 3.73, "r42": 3.32, "r11": 4.11}, "ions_parts_pm_per_V": {"r33": -3.45, "r21": -0.49, "r62": -0.29, "r23": 0.84, "r42": 0.48, "r11": -0.33}, "refractive_indices_for_light_polarised": {"along b": 3.1, "at θ = 75° from z and φ = 0° from x": 3.109, "at θ = 15° from z and φ = 180° from x": 3.246}}, "structure": {"cell": {"a": 7.231, "b": 12.634, "c": 7.21, "beta": 108.83}, "sites": [["Ga", "4a", 0, 0.0866, 0], ["Ga", "4a", 0.0283, 0.2497, 0.5032], ["Te", "4a", 0.1275, 0.4176, 0.3581], ["Te", "4a", 0.1384, 0.2637, 0.8915], ["Te", "4a", 0.1697, 0.0772, 0.3873]], "relaxed_in": "r²SCAN+rVV10", "starting_structure": "a calculated one from the Materials Project"}, "ground_state": {"method": "r²SCAN+rVV10", "program": "dft", "energy_above_hull_meV_per_atom": 0, "magnetic_order": "none"}, "notes_on_the_results": {"notes": ["The electrons' response keeps r²SCAN's own gap, which is about 1.0 eV on its k-mesh, though a mesh can miss the band edges. The cell is clamped, as above its acoustic resonances, so the part that a piezoelectric strain adds is left out.", "The product n³r is largest for about the same light and field as r."]}, "run_times": {"this_property": ["r²SCAN DFPT Raman tensors and χ⁽²⁾ with their ground state (10 atoms, 4×4×4 k-mesh, 8×8×8 k-mesh for the density and further k-points of its own for the field's response): 23 min on 16 vCPUs (AMD EPYC).", "r²SCAN+rVV10 finite-difference Γ-point phonons with their ground state (10 atoms, 80 k-points): 2.4 min on 16 vCPUs (AMD EPYC).", "r²SCAN DFPT permittivity and Born charges with their ground state (10 atoms, 80 k-points, 6×6×6 k-mesh for the density and further k-points of its own for the field's response): 3.3 min on 16 vCPUs (AMD EPYC).", "Together these used 7.6 vCPU-hours."]}}